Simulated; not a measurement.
{"formula": "CdGeAs2", "space_group": "I-42d", "property": "surface energy and band edges", "of": {"face": "(1 0 1)", "termination": "half a plane of As, with Cd at 0.66 Å beneath it as cut"}, "method": {"name": "r²SCAN+rVV10 on a slab", "program": "dft"}, "notes": ["The cut leaves half of one plane on each side, and a face that ends in a whole plane can have very different values.", "The cut breaks 7.9 Cd–As (2.63 Å) and 2.6 Ge–As (2.44 Å) bonds per nm², for the two new faces together.", "The slab is bare and stoichiometric. A learned potential (PET-OMat) chose its cut and starting positions, from which r²SCAN+rVV10 relaxed it."], "caution": "Some of these results are doubtful; see the notes after them.", "values": {"surface_energy_J_per_m2": null, "ionisation_energy_eV": null, "electron_affinity_eV": null}, "structure": {"cell": {"a": 5.956, "c": 11.243}, "sites": [["Cd", "4a", 0, 0, 0], ["Ge", "4b", 0, 0, 0.5], ["As", "8d", 0.2784, 0.25, 0.125]], "relaxed_in": "r²SCAN+rVV10", "starting_structure": "a calculated one from the Materials Project", "slab": {"atoms": 48, "thickness_A": 15.8, "surface_cell": {"a": 5.96, "b": 12.72, "gamma": 90.0}}}, "ground_state": {"method": "r²SCAN+rVV10", "program": "dft", "energy_above_hull_meV_per_atom": 0, "magnetic_order": "none"}, "notes_on_the_results": {"notes": ["More than 3.5 Å below the face, neighbouring atoms move 0.5 Å against each other as the slab relaxes, so it may no longer be a piece of this crystal. So its figures are unreliable, and none is given as a value.", "The remaining notes are on the crystal's structure and ground state.", "In r²SCAN+rVV10, a gap as narrow as this crystal's is often half the real one, or less."], "on_the_method": {"known_error": "None applies, since it gives no value."}}, "run_times": {"this_property": ["The learned potential PET-OMat, first guess at the structure, which DFT may not use (8 atoms): 10 s on 4 vCPUs (AMD EPYC).", "The learned potential PET-OMat, screening and relaxations of candidate slabs, 3 runs (at most 128 atoms): from 58 s (1 face) to 4.1 min (13 faces) on 16 vCPUs, summing to 6.8 min.", "r²SCAN+rVV10 relaxation in a fixed cell, 7 runs (cell with vacuum): from 3.1 min (24 atoms, 16 k-points, 5 steps) to 57 min (48 atoms, 12 k-points, 25 steps) on 16 vCPUs, summing to 2.5 h.", "r²SCAN+rVV10 single point, 18 runs: from 49 s (16 atoms, 90 k-points) to 9.0 min (64 atoms, 16 k-points, cell with vacuum) on 16 vCPUs, summing to 53 min.", "r²SCAN+rVV10 single point, 5 runs: from 24 s (8 atoms, 128 k-points) to 83 s (24 atoms, 9 k-points, cell with vacuum) on 4 vCPUs (AMD EPYC), summing to 4.7 min.", "r²SCAN+rVV10 single point, 2 runs (64 atoms, cell with vacuum): 17 min (40 k-points) and 17 min (49 k-points) on 32 vCPUs.", "r²SCAN+rVV10 single point with band energies, 3 runs (cell with vacuum): from 3.0 min (40 atoms, 16 k-points, bands at 20 k-points) to 13 min (64 atoms, 12 k-points, bands at 17 k-points) on 16 vCPUs (AMD EPYC), summing to 24 min.", "r²SCAN+rVV10 single point with band energies, 2 runs (8 atoms, bands at 1 k-point): 31 s (75 k-points) and 33 s (5×5×5 k-mesh) on 4 vCPUs (AMD EPYC).", "HSE06 single point, 2 runs: 37 s (8 atoms, 75 k-points) and 3.8 min (24 atoms, 9 k-points, cell with vacuum) on 16 vCPUs (AMD EPYC).", "HSE06 single point, 2 runs (48 atoms, 6 k-points, cell with vacuum): 21 to 54 min each on 32 vCPUs (AMD EPYC).", "HSE06 single point with band energies (8 atoms, 75 k-points, bands at 3 k-points): 52 s on 16 vCPUs (AMD EPYC).", "Together these used 123 vCPU-hours.", "These runs were for 6 cuts of its faces together."]}}